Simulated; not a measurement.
{"material": "amorphous SiO₂/largely crystalline HfO₂ with an oxide layer of 75% B and 25% La", "family": "dipole layers between amorphous silica and largely crystalline hafnia", "design": {"dopant": "B", "codopant": "La", "share": 25}, "added_cations_1e14_per_cm2": {"B": 5.44, "La": 1.81}, "method": "Learned potentials made this structure. NEP89 quenched the two films, and PET-MAD relaxed them, and then, with every mass set to 25 u, melted the middle of the stack at 5000 K, held it at 3200 K for 4.5 ps, cooled it to 1400 K in 9 ps and then to 100 K, and relaxed it. r²SCAN at 500 eV (PAW, Γ point, dipole correction) then relaxed it for up to 12 steps, towards 0.12 eV/Å. Atoms tagged 0 stayed where the potentials put them, and those tagged 2 moved as one body. The undoped stacks' and crystalline oxides' values were calculated beforehand in the DFT code, with the same PAW files. A threshold shift is the vacuum step of a blank, which is the same stack with a layer of HfO₂, less this stack's.", "check_against_measurements": "This method missed its check: for six elements, differences between mean shifts were 0.32 V off, where 0.25 was allowed and predicting no change gives 0.44. That supports a large change's direction, and not its size. The other quantities are unchecked.", "limits": "There is no silicon channel, gate metal or fixed charge, and the layer was put at the interface by hand. The potentials have no explicit long-range electrostatics. PET-MAD's energies favour large dipoles more than r²SCAN's do, so it probably exaggerates differences between layers. The slab's free faces can set its gap. The melt's height is fixed by an assumed volume for each oxide, which the added thickness mostly repeats.", "note": "This is one small glass. Its step scatters from glass to glass by 0.6 to 1.2 V, depending on the layer, so only the mean of many is a prediction. A state's shares are as the DFT code divides it among the atoms, and another division would give other shares.", "zero_of_the_shifts": "The blank only adds HfO₂ to HfO₂, which should shift nothing, yet its vacuum step lies 0.26 ± 0.05 V from that of the stack with no layer, for an unknown cause. So the zero of these shifts is unsure by about that much, and those from the blank were mostly more negative than the measured ones.", "threshold_shift_of_all_cells_V": {"mean": -0.348, "standard_error": 0.078, "cells": 126, "mean_from_the_stack_with_no_layer": -0.085}, "r2SCAN": {"vacuum_step_hafnia_less_silica_eV": -2.536, "slab_gap_eV": 3.42, "highest_filled_state_shares": {"Si": 0.01, "O": 0.94, "Hf": 0.01, "B": 0.02, "La": 0.03}, "lowest_empty_state_shares": {"Si": 0.0, "O": 0.44, "Hf": 0.56, "B": 0.0, "La": 0.0}, "threshold_shift_V": 0.604, "largest_force_left_eV_per_angstrom": 0.274, "dopants": {"B": {"effective_coordination_number": 2.98, "oxygen_bond_angstrom": 1.371, "share_of_its_oxygens_on_Si": 0.31, "share_of_its_oxygens_on_Hf": 0.38}, "La": {"effective_coordination_number": 4.04, "oxygen_bond_angstrom": 2.342, "share_of_its_oxygens_on_Si": 0.25, "share_of_its_oxygens_on_Hf": 0.5}}, "Si_O_Si_bridges": 43, "oxygens_on_one_Si": 10, "O_O_bonds": 0}, "structure_from_the_learned_potentials": {"cell_angstrom": [10.5, 10.5, 29.0], "elements": "Si O O O O Si Si O O O Si O Si O O Si Si O Si Si O O O O O O O Si O O Si O O O O O O O Si O Si Si O O Si O Si O O O O Si O O O O Si O O O Si O O Si O O Si O O Si Si Si O Hf Hf O O O O O O O O Hf O Hf O O O O O Hf O Hf O Hf O O O O O Hf Hf O O Hf Hf O O O O O Hf Hf O O O O Hf Hf O O O O Hf Hf O O O O Hf Hf O O Hf Hf O Hf Hf O O O Hf O B B B O O O O B La O O O La B O O B O O O", "tags": "00000101101101110010101010110010110000110110010101101101111000011010010022122212111111222121212112212111221211122211112212211211122222211221221111111111111111111111", "positions_angstrom": [[2.89, 8.423, 5.867], [7.888, 6.806, 6.215], [8.286, 2.009, 7.194], [9.665, 8.575, 5.719], [4.387, 8.602, 5.292], [9.856, 2.027, 10.138], [6.776, 9.222, 8.749], [4.335, 3.85, 9.534], [0.906, 4.968, 13.084], [8.072, 8.752, 7.885], [5.904, 0.11, 13.83], [10.386, 5.796, 10.641], [1.938, 3.24, 6.934], [6.982, 10.485, 9.672], [10.491, 7.253, 19.055], [9.14, 5.055, 9.907], [1.843, 8.073, 8.408], [3.144, 2.26, 6.455], [7.529, 5.93, 12.313], [1.388, 6.0, 6.409], [6.047, 2.152, 10.65], [4.971, 0.527, 5.702], [1.829, 0.553, 12.748], [1.742, 9.541, 5.51], [7.717, 3.056, 15.26], [8.966, 5.626, 8.404], [7.851, 5.176, 10.905], [7.284, 4.581, 15.146], [0.643, 9.047, 7.867], [0.4, 2.81, 6.63], [1.867, 2.002, 12.09], [2.182, 4.626, 6.171], [6.161, 6.8, 12.1], [2.878, 2.231, 10.823], [7.006, 9.18, 5.457], [5.868, 2.868, 6.146], [1.496, 6.551, 7.94], [10.315, 5.756, 6.112], [3.016, 7.698, 11.002], [6.353, 8.043, 9.786], [8.16, 8.385, 6.29], [7.06, 0.934, 10.966], [8.62, 1.344, 10.953], [10.125, 0.452, 6.239], [8.85, 5.644, 6.78], [0.44, 2.224, 11.308], [0.329, 9.528, 6.329], [2.091, 8.445, 9.928], [4.987, 1.571, 8.206], [9.411, 3.492, 9.652], [4.251, 8.577, 11.664], [9.874, 1.693, 7.211], [8.176, 8.191, 14.304], [4.566, 1.012, 14.016], [2.157, 7.042, 5.432], [7.118, 5.006, 13.579], [5.355, 7.532, 10.922], [2.202, 4.752, 10.815], [1.969, 7.021, 12.004], [5.635, 9.435, 7.622], [4.702, 1.822, 6.613], [6.578, 3.609, 8.508], [3.113, 8.473, 7.484], [1.137, 5.644, 11.647], [6.57, 0.236, 12.346], [1.97, 3.516, 8.519], [2.802, 3.583, 9.913], [10.328, 1.296, 8.696], [8.047, 4.34, 6.316], [5.463, 2.746, 9.27], [7.188, 3.207, 7.038], [5.518, 9.542, 6.008], [3.48, 2.114, 21.88], [10.479, 0.644, 23.274], [7.978, 1.678, 16.637], [6.975, 2.113, 21.885], [5.224, 4.601, 23.65], [5.23, 7.042, 23.701], [5.176, 3.27, 20.101], [5.231, 9.85, 23.647], [2.336, 6.083, 19.322], [3.858, 7.064, 17.462], [8.581, 8.838, 20.096], [3.642, 4.417, 19.398], [9.824, 2.136, 17.234], [7.288, 9.104, 15.744], [10.476, 4.642, 21.693], [10.474, 7.365, 21.888], [10.484, 9.893, 21.689], [5.049, 0.588, 19.669], [1.732, 9.848, 23.644], [3.136, 0.066, 19.708], [3.477, 4.642, 21.695], [5.775, 7.12, 18.355], [10.477, 2.116, 21.887], [1.975, 7.693, 17.954], [7.077, 2.826, 17.999], [3.478, 7.363, 21.891], [8.725, 4.601, 23.649], [0.83, 6.8, 16.638], [6.982, 7.361, 21.882], [0.526, 5.514, 19.879], [6.889, 10.274, 19.548], [1.85, 8.856, 19.982], [1.732, 1.789, 23.697], [3.48, 0.643, 23.272], [9.469, 6.272, 17.286], [8.723, 7.046, 23.708], [7.104, 10.375, 17.557], [10.23, 4.637, 18.352], [5.594, 9.105, 14.375], [3.484, 9.888, 21.69], [6.978, 5.895, 23.277], [8.726, 3.231, 22.176], [8.755, 3.414, 20.111], [3.161, 9.683, 17.881], [9.076, 0.756, 19.46], [0.393, 9.454, 17.567], [6.976, 0.646, 23.276], [8.727, 8.481, 22.173], [4.076, 4.018, 17.491], [1.725, 4.598, 23.649], [8.731, 9.854, 23.641], [1.646, 3.597, 19.982], [10.33, 9.636, 19.588], [1.727, 8.479, 22.173], [4.724, 2.707, 15.598], [1.307, 0.946, 19.489], [2.98, 5.153, 14.316], [5.225, 1.794, 23.703], [5.226, 3.233, 22.175], [5.23, 8.479, 22.174], [1.721, 7.04, 23.703], [6.978, 9.891, 21.692], [10.473, 5.894, 23.279], [6.955, 4.195, 19.417], [5.222, 5.632, 19.518], [1.728, 3.231, 22.173], [3.474, 5.893, 23.28], [8.866, 8.263, 17.05], [8.725, 1.794, 23.702], [6.979, 4.639, 21.694], [10.285, 2.396, 19.077], [8.402, 5.523, 15.825], [2.093, 4.413, 13.63], [3.174, 9.979, 16.532], [9.719, 9.33, 16.855], [4.101, 6.683, 10.277], [3.43, 0.776, 16.131], [2.229, 3.051, 13.312], [2.742, 8.973, 15.716], [4.827, 3.821, 16.374], [4.242, 6.996, 15.085], [5.764, 4.793, 15.922], [10.317, 8.498, 13.353], [9.313, 10.245, 15.926], [0.932, 9.993, 14.405], [9.137, 7.854, 13.418], [6.997, 0.544, 14.984], [5.736, 8.564, 19.706], [4.214, 1.51, 15.241], [6.172, 7.622, 16.468], [8.844, 6.824, 12.554], [7.569, 5.94, 18.5]]}, "structure_after_r2SCAN": {"cell_angstrom": [10.5, 10.5, 29.0], "elements": "Si O O O O Si Si O O O Si O Si O O Si Si O Si Si O O O O O O O Si O O Si O O O O O O O Si O Si Si O O Si O Si O O O O Si O O O O Si O O O Si O O Si O O Si O O Si Si Si O Hf Hf O O O O O O O O Hf O Hf O O O O O Hf O Hf O Hf O O O O O Hf Hf O O Hf Hf O O O O O Hf Hf O O O O Hf Hf O O O O Hf Hf O O O O Hf Hf O O Hf Hf O Hf Hf O O O Hf O B B B O O O O B La O O O La B O O B O O O", "tags": "00000101101101110010101010110010110000110110010101101101111000011010010022122212111111222121212112212111221211122211112212211211122222211221221111111111111111111111", "positions_angstrom": [[2.89, 8.423, 5.867], [7.888, 6.806, 6.215], [8.286, 2.009, 7.194], [9.665, 8.575, 5.719], [4.387, 8.602, 5.292], [9.849, 2.004, 10.119], [6.776, 9.222, 8.749], [4.339, 3.823, 9.565], [0.957, 4.737, 13.065], [8.072, 8.752, 7.885], [5.824, -0.182, 13.571], [10.379, 5.762, 10.706], [1.938, 3.24, 6.934], [7.03, 10.554, 9.538], [10.475, 6.842, 18.682], [9.162, 5.031, 9.887], [1.843, 8.073, 8.408], [3.144, 2.26, 6.455], [7.413, 5.633, 12.259], [1.388, 6.0, 6.409], [6.058, 2.143, 10.646], [4.971, 0.527, 5.702], [1.787, 0.264, 12.447], [1.742, 9.541, 5.51], [7.724, 2.672, 14.959], [8.966, 5.626, 8.404], [7.799, 5.1, 10.782], [7.198, 4.17, 14.901], [0.643, 9.047, 7.867], [0.4, 2.81, 6.63], [1.866, 1.779, 11.956], [2.182, 4.626, 6.171], [6.144, 6.652, 12.064], [2.876, 2.088, 10.711], [7.006, 9.18, 5.457], [5.868, 2.868, 6.146], [1.496, 6.551, 7.94], [10.315, 5.756, 6.112], [3.055, 7.575, 10.949], [6.41, 8.089, 9.85], [8.16, 8.385, 6.29], [7.068, 0.91, 10.884], [8.62, 1.335, 10.958], [10.125, 0.452, 6.239], [8.85, 5.644, 6.78], [0.44, 2.163, 11.275], [0.329, 9.528, 6.329], [2.072, 8.353, 9.954], [4.987, 1.571, 8.206], [9.456, 3.48, 9.632], [4.262, 8.456, 11.653], [9.874, 1.693, 7.211], [8.261, 8.345, 13.735], [4.425, 0.614, 13.728], [2.157, 7.042, 5.432], [6.829, 4.598, 13.363], [5.388, 7.461, 10.894], [2.2, 4.635, 10.819], [2.114, 6.833, 12.012], [5.635, 9.435, 7.622], [4.702, 1.822, 6.613], [6.578, 3.609, 8.508], [3.113, 8.473, 7.484], [1.157, 5.516, 11.677], [6.541, 0.049, 12.14], [1.97, 3.516, 8.519], [2.809, 3.498, 9.893], [10.328, 1.296, 8.696], [8.047, 4.34, 6.316], [5.472, 2.736, 9.266], [7.188, 3.207, 7.038], [5.518, 9.542, 6.008], [3.477, 1.682, 21.496], [10.476, 0.212, 22.889], [7.998, 1.279, 16.314], [6.973, 1.682, 21.501], [5.222, 4.169, 23.266], [5.228, 6.61, 23.317], [5.174, 2.862, 19.731], [5.229, 9.419, 23.262], [2.339, 5.661, 18.926], [3.877, 6.702, 17.038], [8.591, 8.418, 19.715], [3.622, 3.987, 19.031], [9.858, 1.794, 16.861], [7.282, 8.768, 15.369], [10.474, 4.21, 21.309], [10.471, 6.933, 21.504], [10.482, 9.461, 21.305], [5.038, 0.151, 19.3], [1.729, 9.416, 23.26], [3.129, -0.366, 19.316], [3.474, 4.21, 21.31], [5.793, 6.683, 17.901], [10.475, 1.684, 21.503], [1.984, 7.261, 17.58], [7.072, 2.382, 17.678], [3.475, 6.931, 21.506], [8.723, 4.169, 23.265], [0.854, 6.348, 16.293], [6.979, 6.929, 21.498], [0.527, 5.118, 19.509], [6.875, 9.836, 19.169], [1.847, 8.428, 19.606], [1.729, 1.358, 23.312], [3.478, 0.212, 22.887], [9.48, 5.846, 16.906], [8.721, 6.614, 23.324], [7.111, 9.913, 17.208], [10.242, 4.232, 17.996], [5.594, 8.786, 14.065], [3.481, 9.456, 21.306], [6.975, 5.463, 22.893], [8.723, 2.799, 21.791], [8.757, 2.995, 19.738], [3.133, 9.257, 17.493], [9.098, 0.34, 19.036], [0.407, 9.024, 17.174], [6.974, 0.214, 22.892], [8.724, 8.049, 21.789], [3.93, 3.551, 17.138], [1.722, 4.166, 23.265], [8.729, 9.422, 23.257], [1.64, 3.181, 19.624], [10.331, 9.222, 19.199], [1.724, 8.047, 21.789], [4.671, 2.38, 15.195], [1.326, 0.531, 19.113], [3.103, 4.796, 14.152], [5.223, 1.362, 23.319], [5.224, 2.801, 21.791], [5.228, 8.047, 21.79], [1.719, 6.608, 23.318], [6.976, 9.459, 21.308], [10.47, 5.462, 22.894], [6.953, 3.791, 19.046], [5.22, 5.194, 19.05], [1.726, 2.8, 21.789], [3.472, 5.461, 22.896], [8.914, 7.834, 16.54], [8.723, 1.362, 23.318], [6.976, 4.207, 21.31], [10.308, 2.002, 18.694], [8.354, 5.135, 15.479], [2.136, 4.102, 13.532], [3.132, 9.646, 16.166], [9.723, 8.942, 16.481], [4.163, 6.636, 10.161], [3.382, 0.481, 15.891], [2.213, 2.734, 13.246], [2.733, 8.703, 15.27], [4.744, 3.426, 16.059], [4.253, 6.714, 14.657], [5.759, 4.374, 15.788], [10.488, 7.846, 13.209], [9.288, 9.948, 15.665], [0.835, 9.646, 14.043], [9.193, 7.497, 13.253], [6.873, 0.245, 14.76], [5.759, 8.111, 19.281], [4.118, 1.177, 14.937], [6.258, 7.178, 16.02], [8.766, 6.269, 12.815], [7.606, 5.529, 18.144]]}, "run_times": ["melt and quench of 2 cells with the learned potential PET-MAD, 64 runs (164 atoms): 2,804 to 8,060 s each on 4 vCPUs (AMD EPYC, Intel Xeon).", "r²SCAN relaxation, 128 runs (164 atoms): 140 to 1,223 s each on 16 vCPUs (AMD EPYC, Intel Xeon).", "HSE06 single point, 4 runs (164 atoms): 433 to 554 s each on 16 vCPUs (AMD EPYC)."]}